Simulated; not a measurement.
{"formula": "Ti3O5", "space_group": "P2/c", "property": "dielectric response", "method": {"name": "r²SCAN+U (U = 1.4 eV on Ti) finite displacements for the vibrations and the Born charges, by forces and Berry phases, and PBEsol+U (U = 4 eV on Ti) perturbation theory for the electronic permittivity, at 0 K, in its magnetic order", "program": "dft", "known_error": "In our tests on magnetic insulators, nearly all with a U, PBEsol's electronic permittivity on its own structures was typically 17% above the measured one (17 crystals, whose mean errors ran from 5 to 40%), and in CrN, where it stood in as it does here, both permittivities were about 35% above those of one measured film."}, "notes": ["The indices and the reflectance, at normal incidence, hold well below the gap and above the vibrations, and the polarisability is by Clausius and Mossotti's relation. A single permittivity is a mean over directions, and the single index and the reflectance follow from the mean electronic permittivity. The principal indices are listed lowest first, and the birefringence is their spread.", "Tensors have x along a and y in the plane of a and b, and a Born tensor is that of the atom at its site's listed position, with a row for each direction of the field. An element's sites are numbered in the structure's order.", "The listed frequencies are harmonic, at Γ and transverse, with each degenerate set given once. Stability away from Γ wasn't calculated.", "The remaining notes are on the crystal's structure and ground state.", "r²SCAN+U can choose the wrong magnetic order, or give one to a crystal that really has none.", "A U can give moments to a compound with one d electron that really has none, as it does the metal SrVO₃, and VO₂, whose ions really pair."], "caution": "Some of these results are doubtful; see the notes after them.", "structure": {"cell": {"a": 7.153, "b": 5.14, "c": 10.041, "beta": 108.79}, "sites": [["Ti", "4g", 0.1577, 0.2355, 0.3833], ["Ti", "4g", 0.2519, 0.2498, 0.7544], ["Ti", "4g", 0.3424, 0.2535, 0.1193], ["O", "2e", 0, 0.9426, 0.25], ["O", "2f", 0.5, 0.5398, 0.25], ["O", "4g", 0.1231, 0.3973, 0.1758], ["O", "4g", 0.2195, 0.0819, 0.5667], ["O", "4g", 0.2851, 0.4054, 0.9464], ["O", "4g", 0.396, 0.092, 0.3345]], "relaxed_in": "r²SCAN+U (U = 1.4 eV on Ti)", "starting_structure": "a measured one from the Crystallography Open Database"}, "values": {"static_permittivity": 20.2, "electronic_permittivity": 5.77, "ionic_permittivity": 14.4, "refractive_index": 2.4, "principal_refractive_indices": [2.366, 2.406, 2.433], "birefringence": 0.067, "reflectance_below_the_gap": 0.17, "electronic_polarisability_Å3_per_formula_unit": 12.8, "static_permittivity_tensor": [[17.8, 0, 0.1], [0, 20.0, 0], [0.1, 0, 22.7]], "electronic_permittivity_tensor": [[5.64, 0, 0.08], [0, 5.92, 0], [0.08, 0, 5.75]], "born_charges_e": [{"site": "Ti1", "mean": 3.86, "tensor": [[3.47, -0.12, -0.02], [0.07, 3.6, -0.99], [0, -0.65, 4.51]]}, {"site": "Ti2", "mean": 3.68, "tensor": [[3.45, 0.29, -0.31], [0.14, 3.65, 0.72], [-0.15, 0.87, 3.94]]}, {"site": "Ti3", "mean": 5.47, "tensor": [[5.06, -0.45, 0.25], [-0.26, 5.86, 0.51], [0.25, 0.22, 5.47]]}, {"site": "O1", "mean": -2.72, "tensor": [[-3.4, 0, -0.43], [0, -2.74, 0], [-0.74, 0, -2.02]]}, {"site": "O2", "mean": -2.42, "tensor": [[-2.76, 0, -0.6], [0, -2.56, 0], [0.03, 0, -1.94]]}, {"site": "O3", "mean": -2.49, "tensor": [[-3.21, -0.07, 0.29], [-0.64, -2.41, -0.15], [-0.07, -0.46, -1.86]]}, {"site": "O4", "mean": -2.77, "tensor": [[-1.42, 0.69, 0.32], [0.54, -3.44, 1.1], [0.13, 0.74, -3.46]]}, {"site": "O5", "mean": -2.57, "tensor": [[-1.07, 0.31, 0.24], [0.16, -2.05, 0.21], [0.55, 0.46, -4.59]]}, {"site": "O6", "mean": -2.6, "tensor": [[-3.2, -0.6, -0.24], [-0.93, -2.57, -0.11], [-0.35, -0.01, -2.02]]}], "infrared_active_frequencies_cm-1": [147, 174, 187, 192, 207, 216, 220, 246, 252, 262, 270, 276, 289, 297, 298, 309, 313, 322, 337, 344, 362, 372, 373, 377, 402, 407, 428, 436, 440, 449, 451, 462, 467, 483, 488, 507, 539, 542, 567, 580, 588, 654, 660, 671, 792], "permittivity_that_each_adds": [0.35, 0.09, 0.07, 0.04, 0.0, 0.06, 0.1, 1.56, 0.45, 0.0, 1.09, 0.27, 0.01, 0.01, 0.0, 1.24, 1.18, 0.14, 0.37, 0.04, 0.0, 0.05, 0.01, 0.34, 0.88, 0.97, 0.65, 0.53, 0.52, 0.01, 1.12, 0.77, 0.19, 0.1, 0.06, 0.17, 0.0, 0.13, 0.1, 0.1, 0.18, 0.0, 0.14, 0.29, 0.01], "other_optical_frequencies_cm-1": [91, 130, 130, 150, 162, 187, 192, 195, 207, 220, 229, 241, 251, 271, 272, 289, 297, 302, 315, 318, 337, 348, 356, 364, 373, 387, 397, 406, 410, 429, 435, 441, 451, 467, 476, 481, 487, 511, 529, 546, 552, 554, 582, 590, 608, 631, 687, 714], "highest_polar_longitudinal_frequency_cm-1": 835}, "measured": ["Measured on Ti3O5 (C2/m): refractive index 2.32 (at 589 nm, greatest principal value).", "Measured on Ti3O5 (C2/m): refractive index 2.19 (at 589 nm, least principal value)."], "ground_state": {"method": "r²SCAN+U", "program": "dft", "energy_above_hull_meV_per_atom": 0, "magnetic_order": "antiferromagnetic"}, "notes_on_the_results": {"notes": ["Perturbation theory here doesn't take r²SCAN with spin, so the electronic permittivity is PBEsol+U's, on the same structure. HSE06 gave no electronic permittivity. In HSE06 the crystal doesn't keep its magnetic order. So PBEsol stood in for HSE06, with a U of 4 eV on Ti. In our tests PBEsol+U's value was 8 to 34% above HSE06's in seven magnets, and 81% in one with a narrow gap, so it doesn't compare well with another crystal's in HSE06.", "Of the 14.4 that the ions add to the mean permittivity, 1.56 comes from the vibration at 246 cm⁻¹ (kinetic energy 52% Ti and 48% O), 1.24 from that at 309 cm⁻¹ (73% O and 27% Ti) and 1.18 from that at 313 cm⁻¹ (60% O and 40% Ti). The lowest vibration that adds 0.1 or more is at 147 cm⁻¹ (90% Ti), and adds 0.35. The polar vibrations' mean frequency, weighted by what each adds and taken over inverse squares, is 316 cm⁻¹.", "The lowest optical vibration's kinetic energy is 76% Ti and 24% O, and the highest one's 81% O and 19% Ti.", "With so narrow a gap the electronic permittivity can be far off.", "The structure's symmetry forbids piezoelectricity.", "For comparison, the crystal was relaxed again and calculated wholly in PBEsol, with a U of 4 eV on Ti. Its volume there is 1.1% larger. Its gap on the k-mesh is then 1.87 eV. That gives a mean electronic permittivity of 5.65 and a static one of 18.3, with the lowest vibration at 87 cm⁻¹. That relaxation, and any run in PBEsol with phonons or Berry phases, count in this record's times, but not in its values.", "The remaining notes are on the crystal's structure and ground state.", "Against the structure on which the magnetic orders were first compared, the lowest one's relaxation shifts atoms by up to 0.05 Å."]}, "run_times": {"this_property": ["r²SCAN+U finite-difference Γ-point phonons with their ground state (32 atoms, 72 k-points, spin-polarised): 87 min on 16 vCPUs (Intel Xeon).", "r²SCAN+U single point with Berry-phase polarisation, 49 runs (32 atoms, 192 k-points, spin-polarised): 1.8 to 7.4 min each on 16 vCPUs, summing to 3.2 h.", "HSE06 single point (32 atoms, 36 k-points, spin-polarised): 33 min on 16 vCPUs (Intel Xeon).", "PBEsol+U single point, 2 runs (32 atoms, 36 k-points, spin-polarised): 48 s to 2.0 min each on 4 vCPUs (Intel Xeon).", "PBEsol+U single point, 2 runs (32 atoms, 120 k-points, spin-polarised): 54 to 79 s each on 16 vCPUs (Intel Xeon).", "PBEsol+U search for the lowest filling of the orbitals (32 atoms, 9 k-points, spin-polarised, light settings): 4.2 min on 4 vCPUs (Intel Xeon).", "PBEsol+U single point with band energies, 4 runs (32 atoms, 120 k-points, spin-polarised): from 44 s (bands at 34 k-points) to 98 s (bands at 86 k-points) on 16 vCPUs (Intel Xeon), summing to 4.3 min.", "PBEsol+U DFPT permittivity and Born charges with their ground state (32 atoms, 50 k-points, 72-point k-mesh for the field's response in a reduced basis, spin-polarised): 7.1 min on 16 vCPUs (AMD EPYC).", "PBEsol+U relaxation (32 atoms, 36 k-points, spin-polarised, 8 steps): 39 s on 16 vCPUs (Intel Xeon).", "PBEsol+U DFPT Γ-point phonons, permittivity and Born charges with their ground state (32 atoms, 50 k-points, 72-point k-mesh for the field's response in a reduced basis, spin-polarised): 1.9 h on 16 vCPUs (AMD EPYC).", "Together these used 118 vCPU-hours."]}}